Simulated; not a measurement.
{"material": "amorphous La₀.₇Lu₀.₃O₁.₀₉N₀.₂₇ on 4H-SiC", "family": "amorphous insulators on GaN and silicon carbide", "design": {"channel": "4H-SiC", "host": "La", "guest": "Lu", "share": 0.3, "nitrogen": 0.2}, "what": "one periodic stack of partly crystallised La₀.₇Lu₀.₃O₁.₀₉N₀.₂₇ and 4H-SiC(0001), with two interfaces", "formula": "La25Lu11C120H24N12O48Si120", "method": "Quenched from the melt with the learned potential PET-MAD, and partly relaxed in r²SCAN with the channel's inner planes held. The barriers use this stack's line-up, HSE06 edges for the channel, and dielectric-dependent PBE0 edges for the vibrating glass. The channel is two mirrored halves, whose backs are capped with hydrogen and face each other across a gap.", "check_against_measurements": {"summary": "Barriers for holes were compared with 18 photoemission values from three groups, mostly of simple oxides on GaN. A change of insulator within one group's values was 0.63 eV off, against 1.03 eV for predicting no change, but among the metal oxides alone it was hardly better than predicting no change. Barriers for electrons failed the same check (1.6 eV off, no better than no change), and oxynitrides, the interface's own dipole and the other properties are unchecked.", "properties": {"barrier for holes": {"bar": "missed, with an error in a change of 0.63 eV, where 0.5 was allowed and predicting no change gives 1.03", "least_change_taken_as_resolved": "0.65 eV"}}, "failed": {"barrier for electrons": "an error in a change of 1.63 eV, against a bar of 0.50 and 1.60 for predicting no change"}}, "known_limit": "Against 12 measured cases on GaN and SiC, ten of this method's conduction edges were within about 0.8 eV, as often high as low. MgO's was about 3 eV too low, and that of an oxide of Al and Ti 1.5 eV too high. So a change in the barrier for electrons between insulators was no better than predicting none.", "caveats": ["By our own rule, a cell is partly crystallised if its cations' strongest Bragg peak is over half a perfect crystal's. Glassy ones have 0.15 to 0.4 of it, and some lie between.", "The hybrid's gaps of these glasses can miss those of real films by about 2 eV either way. Silica's is 9.9 eV against a measured 8.9 (Afanas'ev and Stesmans, 2000), and MgO's barriers on GaN are 2.3 eV for holes and 0.1 for electrons, against a measured 1.2 and 2.8 (Supardan and colleagues, 2019)."], "caution": "Some of these results are doubtful; see the notes after them.", "quench_ps": 13.8, "partly_crystallised": true, "strongest_bragg_peak_of_the_cations": 0.552, "barriers_ev": {"electrons": 0.138, "holes": 0.223}, "r2scan_gap_at_one_k_point_ev": 0.996, "largest_force_left_ev_angstrom": 0.112, "structure_from_learned_potential": {"lattice_angstrom": [[9.228, 5.328, 0.0], [-9.228, 5.328, 0.0], [0.0, 0.0, 45.788]], "sites_fractional": [["Si", 0.9992, 0.5002, 0.5944], ["Si", 0.1559, 0.8298, 0.601], ["Si", 0.9992, 0.0049, 0.6028], ["Si", 0.1706, 0.3425, 0.5995], ["Si", 0.3324, 0.6744, 0.5978], ["Si", 0.33, 0.1668, 0.5917], ["Si", 0.4978, 0.5037, 0.5996], ["Si", 0.6614, 0.8344, 0.5988], ["Si", 0.5029, 0.0053, 0.5985], ["Si", 0.6633, 0.3331, 0.6], ["Si", 0.8306, 0.6707, 0.5996], ["Si", 0.8339, 0.1677, 0.6009], ["C", 0.1641, 0.6694, 0.584], ["C", 0.3296, 0.998, 0.5854], ["C", 0.1647, 0.1712, 0.5853], ["C", 0.3343, 0.5064, 0.5848], ["C", 0.4984, 0.8382, 0.5839], ["C", 0.4988, 0.3358, 0.5849], ["C", 0.6639, 0.6669, 0.585], ["C", 0.8322, 0.0009, 0.5858], ["C", 0.668, 0.1709, 0.585], ["C", 0.8301, 0.5012, 0.5857], ["C", 0.9967, 0.8371, 0.5857], ["C", 0.0009, 0.3339, 0.5847], ["Si", 0.1661, 0.6671, 0.5431], ["Si", 0.3323, 0.9987, 0.5434], ["Si", 0.1652, 0.167, 0.5434], ["Si", 0.3337, 0.5014, 0.5438], ["Si", 0.5004, 0.8345, 0.5434], ["Si", 0.5004, 0.3343, 0.5431], ["Si", 0.6664, 0.6672, 0.5439], ["Si", 0.8331, 0.9997, 0.5446], ["Si", 0.6674, 0.1672, 0.544], ["Si", 0.8329, 0.5001, 0.5437], ["Si", 0.9988, 0.8343, 0.5445], ["Si", 0.0002, 0.3331, 0.5435], ["C", 0.1667, 0.5, 0.5299], ["C", 0.3333, 0.8333, 0.5299], ["C", 0.1667, 1.0, 0.5299], ["C", 0.3333, 0.3333, 0.5299], ["C", 0.5, 0.6667, 0.5299], ["C", 0.5, 0.1667, 0.5299], ["C", 0.6667, 0.5, 0.5299], ["C", 0.8333, 0.8333, 0.5299], ["C", 0.6667, 1.0, 0.5299], ["C", 0.8333, 0.3333, 0.5299], ["C", 0.0, 0.6667, 0.5299], ["C", 0.0, 0.1667, 0.5299], ["Si", 0.1667, 0.5, 0.4885], ["Si", 0.3333, 0.8333, 0.4885], ["Si", 0.1667, 1.0, 0.4885], ["Si", 0.3333, 0.3333, 0.4885], ["Si", 0.5, 0.6667, 0.4885], ["Si", 0.5, 0.1667, 0.4885], ["Si", 0.6667, 0.5, 0.4885], ["Si", 0.8333, 0.8333, 0.4885], ["Si", 0.6667, 1.0, 0.4885], ["Si", 0.8333, 0.3333, 0.4885], ["Si", 0.0, 0.6667, 0.4885], ["Si", 0.0, 0.1667, 0.4885], ["C", 0.1667, 0.6667, 0.4748], ["C", 0.3333, 0.0, 0.4748], ["C", 0.1667, 0.1667, 0.4748], ["C", 0.3333, 0.5, 0.4748], ["C", 0.5, 0.8333, 0.4748], ["C", 0.5, 0.3333, 0.4748], ["C", 0.6667, 0.6667, 0.4748], ["C", 0.8333, 0.0, 0.4748], ["C", 0.6667, 0.1667, 0.4748], ["C", 0.8333, 0.5, 0.4748], ["C", 0.0, 0.8333, 0.4748], ["C", 0.0, 0.3333, 0.4748], ["Si", 0.1667, 0.6667, 0.4335], ["Si", 0.3333, 0.0, 0.4335], ["Si", 0.1667, 0.1667, 0.4335], ["Si", 0.3333, 0.5, 0.4335], ["Si", 0.5, 0.8333, 0.4335], ["Si", 0.5, 0.3333, 0.4335], ["Si", 0.6667, 0.6667, 0.4335], ["Si", 0.8333, 0.0, 0.4335], ["Si", 0.6667, 0.1667, 0.4335], ["Si", 0.8333, 0.5, 0.4335], ["Si", 0.0, 0.8333, 0.4335], ["Si", 0.0, 0.3333, 0.4335], ["C", 1.0, 0.5, 0.4199], ["C", 0.1667, 0.8333, 0.4199], ["C", 0.0, 0.0, 0.4199], ["C", 0.1667, 0.3333, 0.4199], ["C", 0.3333, 0.6667, 0.4199], ["C", 0.3333, 0.1667, 0.4199], ["C", 0.5, 0.5, 0.4199], ["C", 0.6667, 0.8333, 0.4199], ["C", 0.5, 1.0, 0.4199], ["C", 0.6667, 0.3333, 0.4199], ["C", 0.8333, 0.6667, 0.4199], ["C", 0.8333, 0.1667, 0.4199], ["Si", 1.0, 0.5, 0.3785], ["Si", 0.1667, 0.8333, 0.3785], ["Si", 0.0, 0.0, 0.3785], ["Si", 0.1667, 0.3333, 0.3785], ["Si", 0.3333, 0.6667, 0.3785], ["Si", 0.3333, 0.1667, 0.3785], ["Si", 0.5, 0.5, 0.3785], ["Si", 0.6667, 0.8333, 0.3785], ["Si", 0.5, 1.0, 0.3785], ["Si", 0.6667, 0.3333, 0.3785], ["Si", 0.8333, 0.6667, 0.3785], ["Si", 0.8333, 0.1667, 0.3785], ["C", 0.1667, 0.6667, 0.3648], ["C", 0.3333, 0.0, 0.3648], ["C", 0.1667, 0.1667, 0.3648], ["C", 0.3333, 0.5, 0.3648], ["C", 0.5, 0.8333, 0.3648], ["C", 0.5, 0.3333, 0.3648], ["C", 0.6667, 0.6667, 0.3648], ["C", 0.8333, 0.0, 0.3648], ["C", 0.6667, 0.1667, 0.3648], ["C", 0.8333, 0.5, 0.3648], ["C", 0.0, 0.8333, 0.3648], ["C", 0.0, 0.3333, 0.3648], ["H", 0.1667, 0.6667, 0.3414], ["H", 0.3333, 0.0, 0.3414], ["H", 0.1667, 0.1667, 0.3414], ["H", 0.3333, 0.5, 0.3414], ["H", 0.5, 0.8333, 0.3414], ["H", 0.5, 0.3333, 0.3414], ["H", 0.6667, 0.6667, 0.3414], ["H", 0.8333, 0.0, 0.3414], ["H", 0.6667, 0.1667, 0.3414], ["H", 0.8333, 0.5, 0.3414], ["H", 0.0, 0.8333, 0.3414], ["H", 0.0, 0.3333, 0.3414], ["Si", 0.0027, 0.5019, 0.9997], ["Si", 0.1665, 0.8297, 0.9995], ["Si", 0.0073, 0.0028, 0.9979], ["Si", 0.1678, 0.334, 0.9999], ["Si", 0.3357, 0.6672, 0.9993], ["Si", 0.3368, 0.1713, 0.0003], ["Si", 0.5044, 0.5014, 0.9999], ["Si", 0.6771, 0.8336, 0.9973], ["Si", 0.5011, 0.0003, 0.9979], ["Si", 0.6678, 0.3343, 0.0], ["Si", 0.835, 0.669, 0.0038], ["Si", 0.8354, 0.1661, 0.9988], ["C", 0.1685, 0.6664, 0.0139], ["C", 0.3337, 0.9995, 0.0126], ["C", 0.1691, 0.1684, 0.0138], ["C", 0.335, 0.5006, 0.0135], ["C", 0.5055, 0.8348, 0.0119], ["C", 0.5032, 0.3344, 0.0144], ["C", 0.6682, 0.6681, 0.0149], ["C", 0.8394, 0.0024, 0.0126], ["C", 0.6684, 0.1664, 0.0128], ["C", 0.8359, 0.4999, 0.014], ["C", 0.0043, 0.8364, 0.0137], ["C", 0.0, 0.3338, 0.0132], ["Si", 0.1671, 0.6666, 0.0549], ["Si", 0.3335, 0.9997, 0.0544], ["Si", 0.1668, 0.1669, 0.0548], ["Si", 0.3337, 0.5002, 0.0547], ["Si", 0.5014, 0.8338, 0.0539], ["Si", 0.5004, 0.3335, 0.0551], ["Si", 0.6668, 0.6673, 0.0554], ["Si", 0.8344, 0.0004, 0.0541], ["Si", 0.6667, 0.1661, 0.0544], ["Si", 0.8336, 0.5001, 0.0553], ["Si", 0.0006, 0.8342, 0.055], ["Si", 0.9998, 0.3332, 0.0546], ["C", 0.1667, 0.5, 0.0686], ["C", 0.3333, 0.8333, 0.0686], ["C", 0.1667, 1.0, 0.0686], ["C", 0.3333, 0.3333, 0.0686], ["C", 0.5, 0.6667, 0.0686], ["C", 0.5, 0.1667, 0.0686], ["C", 0.6667, 0.5, 0.0686], ["C", 0.8333, 0.8333, 0.0686], ["C", 0.6667, 1.0, 0.0686], ["C", 0.8333, 0.3333, 0.0686], ["C", 0.0, 0.6667, 0.0686], ["C", 0.0, 0.1667, 0.0686], ["Si", 0.1667, 0.5, 0.11], ["Si", 0.3333, 0.8333, 0.11], ["Si", 0.1667, 1.0, 0.11], ["Si", 0.3333, 0.3333, 0.11], ["Si", 0.5, 0.6667, 0.11], ["Si", 0.5, 0.1667, 0.11], ["Si", 0.6667, 0.5, 0.11], ["Si", 0.8333, 0.8333, 0.11], ["Si", 0.6667, 1.0, 0.11], ["Si", 0.8333, 0.3333, 0.11], ["Si", 0.0, 0.6667, 0.11], ["Si", 0.0, 0.1667, 0.11], ["C", 0.1667, 0.6667, 0.1238], ["C", 0.3333, 0.0, 0.1238], ["C", 0.1667, 0.1667, 0.1238], ["C", 0.3333, 0.5, 0.1238], ["C", 0.5, 0.8333, 0.1238], ["C", 0.5, 0.3333, 0.1238], ["C", 0.6667, 0.6667, 0.1238], ["C", 0.8333, 0.0, 0.1238], ["C", 0.6667, 0.1667, 0.1238], ["C", 0.8333, 0.5, 0.1238], ["C", 0.0, 0.8333, 0.1238], ["C", 0.0, 0.3333, 0.1238], ["Si", 0.1667, 0.6667, 0.165], ["Si", 0.3333, 0.0, 0.165], ["Si", 0.1667, 0.1667, 0.165], ["Si", 0.3333, 0.5, 0.165], ["Si", 0.5, 0.8333, 0.165], ["Si", 0.5, 0.3333, 0.165], ["Si", 0.6667, 0.6667, 0.165], ["Si", 0.8333, 0.0, 0.165], ["Si", 0.6667, 0.1667, 0.165], ["Si", 0.8333, 0.5, 0.165], ["Si", 0.0, 0.8333, 0.165], ["Si", 0.0, 0.3333, 0.165], ["C", 1.0, 0.5, 0.1786], ["C", 0.1667, 0.8333, 0.1786], ["C", 0.0, 0.0, 0.1786], ["C", 0.1667, 0.3333, 0.1786], ["C", 0.3333, 0.6667, 0.1786], ["C", 0.3333, 0.1667, 0.1786], ["C", 0.5, 0.5, 0.1786], ["C", 0.6667, 0.8333, 0.1786], ["C", 0.5, 1.0, 0.1786], ["C", 0.6667, 0.3333, 0.1786], ["C", 0.8333, 0.6667, 0.1786], ["C", 0.8333, 0.1667, 0.1786], ["Si", 1.0, 0.5, 0.22], ["Si", 0.1667, 0.8333, 0.22], ["Si", 0.0, 0.0, 0.22], ["Si", 0.1667, 0.3333, 0.22], ["Si", 0.3333, 0.6667, 0.22], ["Si", 0.3333, 0.1667, 0.22], ["Si", 0.5, 0.5, 0.22], ["Si", 0.6667, 0.8333, 0.22], ["Si", 0.5, 1.0, 0.22], ["Si", 0.6667, 0.3333, 0.22], ["Si", 0.8333, 0.6667, 0.22], ["Si", 0.8333, 0.1667, 0.22], ["C", 0.1667, 0.6667, 0.2337], ["C", 0.3333, 0.0, 0.2337], ["C", 0.1667, 0.1667, 0.2337], ["C", 0.3333, 0.5, 0.2337], ["C", 0.5, 0.8333, 0.2337], ["C", 0.5, 0.3333, 0.2337], ["C", 0.6667, 0.6667, 0.2337], ["C", 0.8333, 0.0, 0.2337], ["C", 0.6667, 0.1667, 0.2337], ["C", 0.8333, 0.5, 0.2337], ["C", 0.0, 0.8333, 0.2337], ["C", 0.0, 0.3333, 0.2337], ["H", 0.1667, 0.6667, 0.2571], ["H", 0.3333, 0.0, 0.2571], ["H", 0.1667, 0.1667, 0.2571], ["H", 0.3333, 0.5, 0.2571], ["H", 0.5, 0.8333, 0.2571], ["H", 0.5, 0.3333, 0.2571], ["H", 0.6667, 0.6667, 0.2571], ["H", 0.8333, 0.0, 0.2571], ["H", 0.6667, 0.1667, 0.2571], ["H", 0.8333, 0.5, 0.2571], ["H", 0.0, 0.8333, 0.2571], ["H", 0.0, 0.3333, 0.2571], ["La", 0.9752, 0.6077, 0.6648], ["Lu", 0.2713, 0.9197, 0.7989], ["O", 0.9638, 0.0919, 0.8375], ["O", 0.3688, 0.0561, 0.6884], ["O", 0.1605, 0.331, 0.9642], ["La", 0.0481, 0.9224, 0.7286], ["O", 0.2022, 0.1685, 0.7645], ["O", 0.839, 0.3725, 0.9121], ["La", 0.6049, 0.605, 0.8591], ["La", 0.3956, 0.2635, 0.6644], ["N", 0.0096, 0.0238, 0.6395], ["La", 0.6327, 0.5699, 0.7281], ["La", 0.8514, 0.6475, 0.7966], ["N", 0.3937, 0.3501, 0.8435], ["O", 0.6395, 0.8185, 0.6336], ["O", 0.676, 0.3445, 0.9645], ["Lu", 0.8672, 0.9924, 0.9321], ["N", 0.1425, 0.8097, 0.6373], ["Lu", 0.0043, 0.3396, 0.9338], ["Lu", 0.1838, 0.3338, 0.7392], ["La", 0.8788, 0.3935, 0.7347], ["Lu", 0.0217, 0.2049, 0.6651], ["N", 0.5172, 0.5056, 0.9633], ["O", 0.6769, 0.0059, 0.9106], ["La", 0.517, 0.7627, 0.9291], ["La", 0.0281, 0.8697, 0.8646], ["O", 0.5798, 0.9372, 0.7649], ["O", 0.4581, 0.1371, 0.7999], ["O", 0.6462, 0.3324, 0.6352], ["O", 0.5702, 0.7137, 0.7002], ["La", 0.1545, 0.2778, 0.8662], ["O", 0.2056, 0.4962, 0.9112], ["O", 0.0239, 0.0032, 0.9625], ["O", 0.3273, 0.6682, 0.9638], ["La", 0.3061, 0.7326, 0.8636], ["O", 0.8261, 0.6655, 0.6351], ["Lu", 0.7593, 0.0143, 0.8677], ["La", 0.4428, 0.1649, 0.8604], ["La", 0.548, 0.7707, 0.7985], ["O", 0.7137, 0.1889, 0.8486], ["O", 0.6185, 0.5976, 0.8052], ["La", 0.4392, 0.3541, 0.7931], ["O", 0.1566, 0.8155, 0.9637], ["N", 0.8443, 0.1782, 0.6373], ["O", 0.8378, 0.1672, 0.9622], ["La", 0.4837, 0.1579, 0.7345], ["O", 0.0602, 0.8878, 0.8095], ["O", 0.8922, 0.7038, 0.7032], ["O", 0.0031, 0.5061, 0.9638], ["O", 0.257, 0.7035, 0.6916], ["Lu", 0.7851, 0.0302, 0.7398], ["Lu", 0.6573, 0.1776, 0.9325], ["N", 0.8651, 0.8782, 0.7621], ["O", 0.1351, 0.5126, 0.7455], ["La", 0.6898, 0.1925, 0.6693], ["N", 0.9436, 0.2147, 0.7672], ["O", 0.3466, 0.8346, 0.9103], ["O", 0.0615, 0.6893, 0.8915], ["O", 0.3295, 0.6897, 0.6329], ["N", 0.9013, 0.4547, 0.8054], ["La", 0.7179, 0.212, 0.7986], ["La", 0.3492, 0.3665, 0.9318], ["O", 0.6651, 0.4029, 0.7631], ["O", 0.2098, 0.094, 0.887], ["Lu", 0.1634, 0.6619, 0.9325], ["La", 0.114, 0.4689, 0.7981], ["O", 0.504, 0.0144, 0.6338], ["O", 0.4971, 0.2024, 0.9095], ["O", 0.1295, 0.4822, 0.849], ["La", 0.9016, 0.4574, 0.8641], ["La", 0.8024, 0.837, 0.6665], ["O", 0.4867, 0.4912, 0.6349], ["O", 0.8331, 0.8668, 0.8914], ["O", 0.2488, 0.8984, 0.7508], ["N", 0.5658, 0.8105, 0.8493], ["O", 0.4987, 0.0089, 0.9622], ["Lu", 0.3294, 0.8755, 0.6613], ["O", 0.3895, 0.5007, 0.7574], ["O", 0.2991, 0.728, 0.7986], ["O", 0.8339, 0.6313, 0.8479], ["La", 0.7306, 0.5622, 0.9398], ["O", 0.1837, 0.3553, 0.6348], ["N", 0.5469, 0.3628, 0.7016], ["Lu", 0.0058, 0.0563, 0.7921], ["O", 0.5606, 0.5568, 0.9074], ["O", 0.926, 0.0402, 0.7027], ["La", 0.2832, 0.0082, 0.9306], ["N", 0.7011, 0.828, 0.9608], ["O", 0.284, 0.9213, 0.8467], ["La", 0.3348, 0.74, 0.7388], ["O", 0.2275, 0.3267, 0.6939], ["N", 0.6956, 0.1654, 0.7224], ["O", 0.3387, 0.1831, 0.9648], ["O", 0.9743, 0.1821, 0.9019], ["La", 0.3726, 0.5733, 0.6694], ["O", 0.9301, 0.3875, 0.6863]]}, "structure_after_r2scan": {"lattice_angstrom": [[9.228, 5.328, 0.0], [-9.228, 5.328, 0.0], [0.0, 0.0, 45.788]], "sites_fractional": [["Si", 0.9987, 0.4975, 0.5903], ["Si", 0.1533, 0.8261, 0.6012], ["Si", 0.9952, 0.9982, 0.6022], ["Si", 0.1695, 0.3379, 0.5992], ["Si", 0.3327, 0.6693, 0.5979], ["Si", 0.3287, 0.164, 0.591], ["Si", 0.4972, 0.5015, 0.5999], ["Si", 0.6605, 0.8329, 0.5989], ["Si", 0.5003, 0.0008, 0.5982], ["Si", 0.6613, 0.3279, 0.6003], ["Si", 0.8298, 0.6676, 0.5993], ["Si", 0.8314, 0.1646, 0.601], ["C", 0.1644, 0.6666, 0.5841], ["C", 0.3276, 0.9952, 0.5855], ["C", 0.1625, 0.1667, 0.5854], ["C", 0.3331, 0.5022, 0.5848], ["C", 0.4968, 0.8345, 0.584], ["C", 0.4982, 0.3336, 0.5852], ["C", 0.6632, 0.6651, 0.5852], ["C", 0.8306, 0.9989, 0.5856], ["C", 0.6659, 0.1672, 0.5851], ["C", 0.8291, 0.4974, 0.5859], ["C", 0.9953, 0.8331, 0.5853], ["C", 0.9998, 0.3309, 0.5848], ["Si", 0.1666, 0.6671, 0.5429], ["Si", 0.3318, 0.9985, 0.5433], ["Si", 0.1652, 0.1663, 0.5434], ["Si", 0.3339, 0.5009, 0.5438], ["Si", 0.5005, 0.8338, 0.5435], ["Si", 0.5, 0.3335, 0.5432], ["Si", 0.6662, 0.6673, 0.5442], ["Si", 0.8323, 0.999, 0.5447], ["Si", 0.6668, 0.1662, 0.5441], ["Si", 0.8323, 0.4994, 0.5432], ["Si", 0.9985, 0.8337, 0.5445], ["Si", 0.0001, 0.3323, 0.5431], ["C", 0.1667, 0.5, 0.5299], ["C", 0.3333, 0.8333, 0.5299], ["C", 0.1667, 1.0, 0.5299], ["C", 0.3333, 0.3333, 0.5299], ["C", 0.5, 0.6667, 0.5299], ["C", 0.5, 0.1667, 0.5299], ["C", 0.6667, 0.5, 0.5299], ["C", 0.8333, 0.8333, 0.5299], ["C", 0.6667, 1.0, 0.5299], ["C", 0.8333, 0.3333, 0.5299], ["C", 0.0, 0.6667, 0.5299], ["C", 0.0, 0.1667, 0.5299], ["Si", 0.1667, 0.5, 0.4885], ["Si", 0.3333, 0.8333, 0.4885], ["Si", 0.1667, 1.0, 0.4885], ["Si", 0.3333, 0.3333, 0.4885], ["Si", 0.5, 0.6667, 0.4885], ["Si", 0.5, 0.1667, 0.4885], ["Si", 0.6667, 0.5, 0.4885], ["Si", 0.8333, 0.8333, 0.4885], ["Si", 0.6667, 1.0, 0.4885], ["Si", 0.8333, 0.3333, 0.4885], ["Si", 0.0, 0.6667, 0.4885], ["Si", 0.0, 0.1667, 0.4885], ["C", 0.1667, 0.6667, 0.4748], ["C", 0.3333, 0.0, 0.4748], ["C", 0.1667, 0.1667, 0.4748], ["C", 0.3333, 0.5, 0.4748], ["C", 0.5, 0.8333, 0.4748], ["C", 0.5, 0.3333, 0.4748], ["C", 0.6667, 0.6667, 0.4748], ["C", 0.8333, 0.0, 0.4748], ["C", 0.6667, 0.1667, 0.4748], ["C", 0.8333, 0.5, 0.4748], ["C", 0.0, 0.8333, 0.4748], ["C", 0.0, 0.3333, 0.4748], ["Si", 0.1667, 0.6667, 0.4335], ["Si", 0.3333, 0.0, 0.4335], ["Si", 0.1667, 0.1667, 0.4335], ["Si", 0.3333, 0.5, 0.4335], ["Si", 0.5, 0.8333, 0.4335], ["Si", 0.5, 0.3333, 0.4335], ["Si", 0.6667, 0.6667, 0.4335], ["Si", 0.8333, 0.0, 0.4335], ["Si", 0.6667, 0.1667, 0.4335], ["Si", 0.8333, 0.5, 0.4335], ["Si", 0.0, 0.8333, 0.4335], ["Si", 0.0, 0.3333, 0.4335], ["C", 1.0, 0.5, 0.4199], ["C", 0.1667, 0.8333, 0.4199], ["C", 0.0, 0.0, 0.4199], ["C", 0.1667, 0.3333, 0.4199], ["C", 0.3333, 0.6667, 0.4199], ["C", 0.3333, 0.1667, 0.4199], ["C", 0.5, 0.5, 0.4199], ["C", 0.6667, 0.8333, 0.4199], ["C", 0.5, 1.0, 0.4199], ["C", 0.6667, 0.3333, 0.4199], ["C", 0.8333, 0.6667, 0.4199], ["C", 0.8333, 0.1667, 0.4199], ["Si", 1.0, 0.5, 0.3785], ["Si", 0.1667, 0.8333, 0.3785], ["Si", 0.0, 0.0, 0.3785], ["Si", 0.1667, 0.3333, 0.3785], ["Si", 0.3333, 0.6667, 0.3785], ["Si", 0.3333, 0.1667, 0.3785], ["Si", 0.5, 0.5, 0.3785], ["Si", 0.6667, 0.8333, 0.3785], ["Si", 0.5, 1.0, 0.3785], ["Si", 0.6667, 0.3333, 0.3785], ["Si", 0.8333, 0.6667, 0.3785], ["Si", 0.8333, 0.1667, 0.3785], ["C", 0.1667, 0.6667, 0.3648], ["C", 0.3333, 0.0, 0.3648], ["C", 0.1667, 0.1667, 0.3648], ["C", 0.3333, 0.5, 0.3648], ["C", 0.5, 0.8333, 0.3648], ["C", 0.5, 0.3333, 0.3648], ["C", 0.6667, 0.6667, 0.3648], ["C", 0.8333, 0.0, 0.3648], ["C", 0.6667, 0.1667, 0.3648], ["C", 0.8333, 0.5, 0.3648], ["C", 0.0, 0.8333, 0.3648], ["C", 0.0, 0.3333, 0.3648], ["H", 0.1667, 0.6667, 0.3414], ["H", 0.3333, 0.0, 0.3414], ["H", 0.1667, 0.1667, 0.3414], ["H", 0.3333, 0.5, 0.3414], ["H", 0.5, 0.8333, 0.3414], ["H", 0.5, 0.3333, 0.3414], ["H", 0.6667, 0.6667, 0.3414], ["H", 0.8333, 0.0, 0.3414], ["H", 0.6667, 0.1667, 0.3414], ["H", 0.8333, 0.5, 0.3414], ["H", 0.0, 0.8333, 0.3414], ["H", 0.0, 0.3333, 0.3414], ["Si", 0.0041, 0.5007, 0.9998], ["Si", 0.1663, 0.8287, 0.9996], ["Si", 0.0064, 0.0031, 0.9984], ["Si", 0.1685, 0.334, 0.0009], ["Si", 0.3343, 0.6675, 0.9998], ["Si", 0.3354, 0.1701, 0.0003], ["Si", 0.4972, 0.4966, 0.0005], ["Si", 0.6767, 0.8326, 0.997], ["Si", 0.5011, 0.9993, 0.9978], ["Si", 0.6657, 0.3334, 0.999], ["Si", 0.8364, 0.6683, 0.0101], ["Si", 0.8354, 0.1656, 0.9987], ["C", 0.1675, 0.6661, 0.0143], ["C", 0.3333, 0.9988, 0.0125], ["C", 0.1686, 0.1673, 0.0141], ["C", 0.3338, 0.5014, 0.0143], ["C", 0.5057, 0.8341, 0.0119], ["C", 0.5021, 0.333, 0.0144], ["C", 0.6675, 0.6653, 0.0145], ["C", 0.8379, 0.0009, 0.0126], ["C", 0.6682, 0.1669, 0.0123], ["C", 0.8355, 0.4994, 0.0136], ["C", 0.0038, 0.8358, 0.014], ["C", 0.9996, 0.3327, 0.0135], ["Si", 0.1674, 0.6665, 0.0549], ["Si", 0.3337, 0.9994, 0.0542], ["Si", 0.1666, 0.1669, 0.0548], ["Si", 0.333, 0.5, 0.0549], ["Si", 0.5017, 0.8341, 0.0538], ["Si", 0.4998, 0.3325, 0.0549], ["Si", 0.6656, 0.6664, 0.0559], ["Si", 0.834, 0.0007, 0.054], ["Si", 0.6663, 0.166, 0.054], ["Si", 0.8333, 0.4987, 0.0558], ["Si", 0.0016, 0.8351, 0.0559], ["Si", 0.0, 0.333, 0.0547], ["C", 0.1667, 0.5, 0.0686], ["C", 0.3333, 0.8333, 0.0686], ["C", 0.1667, 1.0, 0.0686], ["C", 0.3333, 0.3333, 0.0686], ["C", 0.5, 0.6667, 0.0686], ["C", 0.5, 0.1667, 0.0686], ["C", 0.6667, 0.5, 0.0686], ["C", 0.8333, 0.8333, 0.0686], ["C", 0.6667, 1.0, 0.0686], ["C", 0.8333, 0.3333, 0.0686], ["C", 0.0, 0.6667, 0.0686], ["C", 0.0, 0.1667, 0.0686], ["Si", 0.1667, 0.5, 0.11], ["Si", 0.3333, 0.8333, 0.11], ["Si", 0.1667, 1.0, 0.11], ["Si", 0.3333, 0.3333, 0.11], ["Si", 0.5, 0.6667, 0.11], ["Si", 0.5, 0.1667, 0.11], ["Si", 0.6667, 0.5, 0.11], ["Si", 0.8333, 0.8333, 0.11], ["Si", 0.6667, 1.0, 0.11], ["Si", 0.8333, 0.3333, 0.11], ["Si", 0.0, 0.6667, 0.11], ["Si", 0.0, 0.1667, 0.11], ["C", 0.1667, 0.6667, 0.1238], ["C", 0.3333, 0.0, 0.1238], ["C", 0.1667, 0.1667, 0.1238], ["C", 0.3333, 0.5, 0.1238], ["C", 0.5, 0.8333, 0.1238], ["C", 0.5, 0.3333, 0.1238], ["C", 0.6667, 0.6667, 0.1238], ["C", 0.8333, 0.0, 0.1238], ["C", 0.6667, 0.1667, 0.1238], ["C", 0.8333, 0.5, 0.1238], ["C", 0.0, 0.8333, 0.1238], ["C", 0.0, 0.3333, 0.1238], ["Si", 0.1667, 0.6667, 0.165], ["Si", 0.3333, 0.0, 0.165], ["Si", 0.1667, 0.1667, 0.165], ["Si", 0.3333, 0.5, 0.165], ["Si", 0.5, 0.8333, 0.165], ["Si", 0.5, 0.3333, 0.165], ["Si", 0.6667, 0.6667, 0.165], ["Si", 0.8333, 0.0, 0.165], ["Si", 0.6667, 0.1667, 0.165], ["Si", 0.8333, 0.5, 0.165], ["Si", 0.0, 0.8333, 0.165], ["Si", 0.0, 0.3333, 0.165], ["C", 1.0, 0.5, 0.1786], ["C", 0.1667, 0.8333, 0.1786], ["C", 0.0, 0.0, 0.1786], ["C", 0.1667, 0.3333, 0.1786], ["C", 0.3333, 0.6667, 0.1786], ["C", 0.3333, 0.1667, 0.1786], ["C", 0.5, 0.5, 0.1786], ["C", 0.6667, 0.8333, 0.1786], ["C", 0.5, 1.0, 0.1786], ["C", 0.6667, 0.3333, 0.1786], ["C", 0.8333, 0.6667, 0.1786], ["C", 0.8333, 0.1667, 0.1786], ["Si", 1.0, 0.5, 0.22], ["Si", 0.1667, 0.8333, 0.22], ["Si", 0.0, 0.0, 0.22], ["Si", 0.1667, 0.3333, 0.22], ["Si", 0.3333, 0.6667, 0.22], ["Si", 0.3333, 0.1667, 0.22], ["Si", 0.5, 0.5, 0.22], ["Si", 0.6667, 0.8333, 0.22], ["Si", 0.5, 1.0, 0.22], ["Si", 0.6667, 0.3333, 0.22], ["Si", 0.8333, 0.6667, 0.22], ["Si", 0.8333, 0.1667, 0.22], ["C", 0.1667, 0.6667, 0.2337], ["C", 0.3333, 0.0, 0.2337], ["C", 0.1667, 0.1667, 0.2337], ["C", 0.3333, 0.5, 0.2337], ["C", 0.5, 0.8333, 0.2337], ["C", 0.5, 0.3333, 0.2337], ["C", 0.6667, 0.6667, 0.2337], ["C", 0.8333, 0.0, 0.2337], ["C", 0.6667, 0.1667, 0.2337], ["C", 0.8333, 0.5, 0.2337], ["C", 0.0, 0.8333, 0.2337], ["C", 0.0, 0.3333, 0.2337], ["H", 0.1667, 0.6667, 0.2571], ["H", 0.3333, 0.0, 0.2571], ["H", 0.1667, 0.1667, 0.2571], ["H", 0.3333, 0.5, 0.2571], ["H", 0.5, 0.8333, 0.2571], ["H", 0.5, 0.3333, 0.2571], ["H", 0.6667, 0.6667, 0.2571], ["H", 0.8333, 0.0, 0.2571], ["H", 0.6667, 0.1667, 0.2571], ["H", 0.8333, 0.5, 0.2571], ["H", 0.0, 0.8333, 0.2571], ["H", 0.0, 0.3333, 0.2571], ["La", 0.9639, 0.5889, 0.6658], ["Lu", 0.2557, 0.8901, 0.7975], ["O", 0.9371, 0.0504, 0.8369], ["O", 0.3728, 0.0435, 0.687], ["O", 0.1669, 0.3352, 0.9656], ["La", 0.0367, 0.8972, 0.7273], ["O", 0.1861, 0.1351, 0.7638], ["O", 0.8456, 0.3414, 0.9097], ["La", 0.5846, 0.5648, 0.8587], ["La", 0.3983, 0.251, 0.6623], ["N", 0.0, 0.0068, 0.639], ["La", 0.6202, 0.5587, 0.7286], ["La", 0.8343, 0.6154, 0.7958], ["N", 0.3812, 0.3185, 0.8441], ["O", 0.6421, 0.8225, 0.6339], ["O", 0.6783, 0.3506, 0.9637], ["Lu", 0.869, 0.9892, 0.9315], ["N", 0.1383, 0.7993, 0.6372], ["Lu", 0.0132, 0.3381, 0.9345], ["Lu", 0.1627, 0.302, 0.7396], ["La", 0.8558, 0.364, 0.7365], ["Lu", 0.0146, 0.1848, 0.6641], ["N", 0.5033, 0.5039, 0.964], ["O", 0.6854, 0.0035, 0.9099], ["La", 0.505, 0.7649, 0.9296], ["La", 0.0144, 0.8363, 0.8635], ["O", 0.6036, 0.9333, 0.7741], ["O", 0.443, 0.1075, 0.7994], ["O", 0.6444, 0.3249, 0.6355], ["O", 0.5128, 0.6866, 0.7079], ["La", 0.1372, 0.234, 0.8645], ["O", 0.2176, 0.5128, 0.9128], ["O", 0.0212, 0.9971, 0.9633], ["O", 0.3227, 0.6728, 0.9645], ["La", 0.2821, 0.6932, 0.865], ["O", 0.8233, 0.6558, 0.6346], ["Lu", 0.7317, 0.9711, 0.8654], ["La", 0.4292, 0.1244, 0.8597], ["La", 0.5157, 0.7263, 0.7979], ["O", 0.692, 0.1489, 0.8482], ["O", 0.6032, 0.5673, 0.8051], ["La", 0.4235, 0.3238, 0.7927], ["O", 0.149, 0.8134, 0.964], ["N", 0.846, 0.1819, 0.6372], ["O", 0.8391, 0.1655, 0.9623], ["La", 0.459, 0.1353, 0.7333], ["O", 0.0447, 0.8572, 0.8083], ["O", 0.8731, 0.68, 0.7023], ["O", 0.0022, 0.5018, 0.9642], ["O", 0.2225, 0.6736, 0.6898], ["Lu", 0.7704, 0.0015, 0.7397], ["Lu", 0.6591, 0.1778, 0.9323], ["N", 0.8521, 0.8456, 0.7594], ["O", 0.1136, 0.4822, 0.744], ["La", 0.6805, 0.1723, 0.6695], ["N", 0.934, 0.1859, 0.7663], ["O", 0.3357, 0.8323, 0.9098], ["O", 0.0477, 0.6612, 0.8903], ["O", 0.3289, 0.6779, 0.6331], ["N", 0.8844, 0.4233, 0.8043], ["La", 0.6976, 0.1672, 0.798], ["La", 0.3417, 0.364, 0.9311], ["O", 0.6478, 0.3882, 0.7611], ["O", 0.201, 0.0567, 0.8846], ["Lu", 0.1513, 0.6594, 0.9323], ["La", 0.0972, 0.4375, 0.7976], ["O", 0.4967, 0.0061, 0.6336], ["O", 0.4943, 0.1897, 0.9082], ["O", 0.1086, 0.4426, 0.8494], ["La", 0.8823, 0.4234, 0.8628], ["La", 0.7997, 0.8223, 0.6651], ["O", 0.4851, 0.4884, 0.6353], ["O", 0.8357, 0.8584, 0.8926], ["O", 0.2408, 0.8767, 0.7489], ["N", 0.5416, 0.7675, 0.8499], ["O", 0.5003, 0.0049, 0.9621], ["Lu", 0.3227, 0.855, 0.6605], ["O", 0.3589, 0.4695, 0.7619], ["O", 0.2754, 0.6955, 0.7962], ["O", 0.8158, 0.5991, 0.8476], ["La", 0.7187, 0.5928, 0.943], ["O", 0.1779, 0.3437, 0.6346], ["N", 0.5146, 0.3495, 0.7017], ["Lu", 0.9872, 0.0205, 0.791], ["O", 0.5556, 0.5581, 0.9084], ["O", 0.9094, 0.0176, 0.7011], ["La", 0.2789, 0.0086, 0.9307], ["N", 0.7008, 0.8174, 0.9607], ["O", 0.2669, 0.8819, 0.8451], ["La", 0.3125, 0.7028, 0.7364], ["O", 0.2052, 0.3088, 0.694], ["N", 0.6711, 0.1343, 0.7238], ["O", 0.3386, 0.1839, 0.9649], ["O", 0.0356, 0.1857, 0.9097], ["La", 0.3486, 0.5429, 0.67], ["O", 0.8996, 0.3735, 0.6877]]}, "definitions": "The barrier for holes is the channel's valence edge less the insulator's, and that for electrons is the insulator's conduction edge less the channel's. By our own rule, the glass's valence edge passes over one filled level for every 20 anions, which in oxides usually puts it 0.2 to 0.7 eV under the highest, and with nitrogen can put it further. Its conduction edge passes over up to as many empty levels that are spread over fewer than ten atoms.", "notes_on_the_results": {"caveats": ["Half or more of this design's stacks partly crystallised, so its mean barriers aren't those of a wholly amorphous insulator."]}, "run_times": ["r²SCAN and HSE06 on the channel's crystal (8 atoms): 8 s on 16 vCPUs (Intel Xeon).", "melt, quench and vibrations of the glass with PET-MAD, 6 runs (95 atoms): 1,279 to 1,989 s each on 4 vCPUs (AMD EPYC).", "r²SCAN relaxation of the glass in the DFT code, 6 runs (95 atoms): 435 to 1,860 s each on 16 vCPUs (Intel Xeon).", "levels of the glass in the DFT code, once with HSE06 and twice with dielectric-dependent PBE0, 6 runs (95 atoms): 845 to 1,136 s each on 16 vCPUs (Intel Xeon).", "melt and quench of the insulator on the channel with PET-MAD, 10 runs (264 atoms): 1,135 to 1,459 s each on 16 vCPUs (AMD EPYC).", "r²SCAN relaxation of the stack in the DFT code, 10 runs (360 atoms): 376 to 1,543 s each on 16 vCPUs (Intel Xeon)."]}